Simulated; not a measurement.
{"formula": "Ca2Sn2Bi", "space_group": "P4/mbm", "property": "Mössbauer parameters", "of": {"nucleus": "119Sn"}, "method": {"name": "r²SCAN+rVV10", "program": "dft", "known_error": "In our tests its isomer shifts missed 27 measured ones by 0.12 mm/s on average, and its splittings were typically a quarter off, and too large for tin(II)."}, "notes": ["The parameters are for atoms at rest. Velocities are for the γ ray of 23.87 keV. The splitting has the sign of eQVzz, for the excited level's tabulated quadrupole moment Q of −132 mb (Stone, IAEA, INDC(NDS)-0833, 2021).", "The isomer shift is against CaSnO₃ or SnO₂, from the density at the nucleus by a straight line that is fitted to the measured shifts of 27 sites. How well it ranks similar crystals hasn't been tested.", "Spin–orbit coupling is left out, which can move the gradients at and beside Sn and Bi. In our tests it moved some heavy elements' by next to nothing, and Bi's in Bi₂Se₃ by over half."], "structure": {"cell": {"a": 8.086, "c": 4.566}, "sites": [["Ca", "4g", 0.1749, 0.6749, 0], ["Sn", "4h", 0.376, 0.876, 0.5], ["Bi", "2b", 0, 0, 0.5]], "relaxed_in": "r²SCAN+rVV10", "starting_structure": "a calculated one from the Alexandria database"}, "values": {"sites": {"Sn": {"isomer_shift_mm_per_s": 2.13, "quadrupole_splitting_mm_per_s": 1.28, "Vzz_1e21_V_per_m2": -15.4, "asymmetry": 0.09, "Vzz_axis": "along c"}}}, "ground_state": {"method": "r²SCAN+rVV10", "program": "dft", "energy_above_hull_meV_per_atom": 64, "magnetic_order": "none"}, "notes_on_the_results": {"notes": ["By Löwdin's projections, Sn's valence shell holds 1.47 s and 3.07 p electrons, of which the p orbital along the axis of Vzz holds 1.22 electrons, and the two across it 0.93 each on average. These counts move charge from anions to cations, so they compare only between sites with like neighbours, and to about 0.03 electron. In our tests such counts followed large changes of a gradient, but not always those of about 10%. In a few test crystals an s electron was worth about +3.6 mm/s of shift, and a p electron −0.4."]}, "run_times": {"this_property": ["r²SCAN+rVV10 single point with electric field gradients, 2 runs (10 atoms): 17 s (648 k-points) and 19 s (1,274 k-points) on 16 vCPUs (AMD EPYC).", "r²SCAN+rVV10 single point (10 atoms, 300 k-points): 33 s on 4 vCPUs (AMD EPYC).", "Together these used 12 vCPU-minutes."]}}